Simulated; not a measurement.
{"formula": "La2NiCu3", "space_group": "Pmm2", "property": "orbital make-up of the electronic states", "method": {"name": "r²SCAN, with Löwdin's projections of the states", "program": "our DFT code", "known_error": "In our tests on 61 crystals, our DFT code and VASP agreed within 0.05 eV on a centre and 1 point on a share nine times in ten, but another choice of orbitals often changes a share by 10 to 60% of itself, and typically moves a centre by 0.1 eV, or by 0.3 for an early metal's d and 0.7 for a metal's p."}, "notes": ["Our DFT code projects the states on free atoms' orbitals, made orthogonal by Löwdin's method, and our own script averages over energy, so counts and shares are approximate.", "A shell's centre is the mean energy of the middle 80% of its filled states, over all its element's atoms, and its marks are the means around their 10% and 90% points. Its count includes its share of the bonds, so a formally empty shell has one too.", "Energies are from the Fermi level, and states are counted down to −12 eV, or −17 for La 5d. A shell may have gaps between its marks, so its centre is a mean and needn't be a level. Weight in a distant band can pull a mark far out, and the centre too.", "Densities of states are of both spins, and are converged to about 5%, except beside narrow peaks and in dips. Those at the Fermi level are averaged over about 0.1 eV, so beside a steep edge they take in its tail.", "The rest of the states lies in shells that aren't named, such as most elements' outer s, or in no orbital, as between the atoms. Most metals' empty p shells aren't projected on, so their neighbours' counts and shares take in part of that weight.", "The d shell of La is wide enough to take in part of the neighbours' states, so its weight in the filled states and at the Fermi level can be too high.", "The f shell of La is empty in the free atom, so its count is mixed in from other states, and its weight in the filled states and at the Fermi level depends much on the projection."], "values": {"filled_shells": {"La 5d": {"electrons_per_atom": 2.4, "centre_eV": -2.31, "lower_mark_eV": -4.6, "upper_mark_eV": -0.2}, "La 4f": {"electrons_per_atom": 0.2, "centre_eV": -1.88, "lower_mark_eV": -3.7, "upper_mark_eV": -0.2}, "Ni 3d": {"electrons_per_atom": 8.9, "centre_eV": -1.58, "lower_mark_eV": -2.8, "upper_mark_eV": -0.9}, "Cu 3d": {"electrons_per_atom": 9.7, "centre_eV": -3.21, "lower_mark_eV": -3.8, "upper_mark_eV": -2.3}}, "states_at_the_fermi_level_per_eV_per_atom": 0.75, "mean_states_per_eV_per_atom_in_ranges_from_the_fermi_level": {"−1.5 to 0 eV": 0.87, "−0.3 to 0 eV": 0.71, "0 to 0.3 eV": 0.65, "0 to 1.5 eV": 0.96}, "shares_at_the_fermi_level_percent": {"La 5d": 51, "Ni 3d": 10, "Cu 3d": 6, "La 4f": 5, "the rest": 28}, "states_at_the_fermi_level_per_eV_per_atom_of_its_element": {"La 5d": 1.15, "La 4f": 0.11, "Ni 3d": 0.44, "Cu 3d": 0.087}}, "structure": {"cell": {"a": 3.9, "b": 4.259, "c": 7.308}, "sites": [["La", "1a", 0, 0, 0], ["La", "1b", 0, 0.5, 0.4813], ["Ni", "1c", 0.5, 0, 0.3195], ["Cu", "1c", 0.5, 0, 0.6529], ["Cu", "1d", 0.5, 0.5, 0.158], ["Cu", "1d", 0.5, 0.5, 0.8221]], "relaxed_in": "r²SCAN", "starting_structure": "a calculated one from the Materials Project"}, "ground_state": {"method": "r²SCAN", "program": "our DFT code", "energy_above_hull_meV_per_atom": 6, "magnetic_order": "none"}, "notes_on_the_results": {"notes": ["Within 1.5 eV of the Fermi level the density of states, per eV and atom and averaged over about 0.1 eV, is highest (2.20) at the lower end of that range. Within 1.5 eV of the Fermi level it is lowest (0.34) at −0.45 eV."]}, "run_times": {"this_property": ["Our DFT code, r²SCAN single point with density of states (6 atoms, 360 k-points, 2,448-point k-mesh for the density of states): 35 s on 16 vCPUs (AMD EPYC)."]}}